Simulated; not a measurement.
{"formula": "C2H6AuO2PS2", "space_group": "P-1", "property": "refractive index and optical absorption", "method": {"name": "r²SCAN+rVV10 by independent particles, moved to HSE06's gap, without excitons, local fields, phonons or spin–orbit coupling", "program": "dft", "known_error": "In our tests on three crystals of molecules or rare-gas atoms the refractive index was 6 to 9% too high, partly because their relaxed cells are denser than the measured ones."}, "notes": ["The onsets rest on HSE06's gap, which is too narrow in such crystals, and leave out excitons, which lower a real edge and so take back much of that error, or reverse it. In our two tests, that gap lay 0.3 and 0.4 eV above the measured edge of absorption.", "Coordinates of k are in the reciprocal axes of the conventional cell.", "The remaining notes are on the crystal's structure and ground state.", "In a crystal of molecules, the gap in r²SCAN+rVV10 was typically 35 to 45% narrower than by G₀W₀ in our tests.", "With spin–orbit coupling a gap in r²SCAN+rVV10 is usually too narrow, so it needn't be nearer the real one than the gap without."], "caution": "Some of these results are doubtful; see the notes after them.", "structure": {"cell": {"a": 6.832, "b": 9.405, "c": 12.305, "alpha": 106.75, "beta": 98.41, "gamma": 104.28}, "sites": [["Au", "2i", 0.0096, 0.0202, 0.1345], ["Au", "2i", 0.0623, 0.9881, 0.6287], ["H", "2i", 0.0309, 0.5588, 0.1846], ["H", "2i", 0.1293, 0.4181, 0.2284], ["H", "2i", 0.2786, 0.5424, 0.1643], ["H", "2i", 0.227, 0.6882, 0.4061], ["H", "2i", 0.2878, 0.6142, 0.6137], ["H", "2i", 0.3027, 0.8949, 0.4703], ["H", "2i", 0.3532, 0.5768, 0.7466], ["H", "2i", 0.3744, 0.8096, 0.3384], ["H", "2i", 0.3796, 0.3904, 0.0004], ["H", "2i", 0.3854, 0.2029, 0.917], ["H", "2i", 0.4013, 0.2499, 0.0698], ["H", "2i", 0.5462, 0.7009, 0.7023], ["C", "2i", 0.1228, 0.4788, 0.1652], ["C", "2i", 0.3472, 0.7969, 0.4207], ["C", "2i", 0.4098, 0.5985, 0.6728], ["C", "2i", 0.4433, 0.2958, 0.0015], ["P", "2i", 0.1911, 0.7512, 0.9832], ["P", "2i", 0.3221, 0.2974, 0.5618], ["O", "2i", 0.0342, 0.3665, 0.0483], ["O", "2i", 0.3334, 0.6398, 0.9759], ["O", "2i", 0.4759, 0.4694, 0.6115], ["O", "2i", 0.4622, 0.1996, 0.5071], ["S", "2i", 0.0963, 0.2788, 0.4293], ["S", "2i", 0.2371, 0.251, 0.7022], ["S", "2i", 0.2409, 0.8539, 0.8627], ["S", "2i", 0.2497, 0.8888, 0.1505]], "relaxed_in": "r²SCAN+rVV10", "starting_structure": "a measured one from the Crystallography Open Database"}, "values": {"refractive_index_at_long_wavelengths": 1.97, "electronic_permittivity": 3.86, "refractive_index_at_589_nm": 2.05, "refractive_index_at_589_nm_by_polarisation": {"nearly perpendicular to the bc plane": 1.91, "at 18° from b": 1.98, "at 5° from c": 2.26}, "birefringence_at_long_wavelengths": 0.235, "birefringence_at_589_nm": 0.354, "abbe_number": 12, "onset_of_direct_absorption_at_1_per_μm_eV": 3.27, "onset_above_band_gap_eV": 0.0, "onset_of_direct_absorption_at_10_per_μm_eV": 3.27, "direct_absorption_at_589_nm_per_μm": 0, "efficiency_of_an_ideal_solar_cell_0.5_μm_thick_by_direct_absorption_percent": 2.5}, "ground_state": {"method": "r²SCAN+rVV10", "program": "dft", "energy_above_hull_meV_per_atom": 133, "magnetic_order": "none"}, "notes_on_the_results": {"notes": ["Every transition is moved up by 0.56 eV, which makes the least direct gap 3.27 eV, as in HSE06. That is also its band gap, to within 0.02 eV.", "The transition across r²SCAN+rVV10's least direct gap, at the zone-boundary point k = (0.5, 0, 0), is allowed: its Kane energy 2|p|²/m is 4.04 eV, as a mean over polarisations.", "Some polarisation reaches 1 per μm at 3.27 eV, and at 4.47 eV all of them do, a spread of 1.20 eV. The first polarisation lies along c and the last nearly perpendicular to the ac plane, 89° apart.", "Up to 10 eV, the mean ε₂, smoothed by 0.1 eV, has peaks of 3.3 at 3.4 eV, 5.2 at 6.9 eV and 3.2 at 9.5 eV.", "Local fields, which are strong in a molecule or a molecular ion, would lower the index most along its bonds, and can halve the birefringence, though they hardly changed a carbonate's. If p, d or f levels of Au form a band edge, spin–orbit coupling mixes them, which can shrink the spread between polarisations.", "Spin–orbit coupling, which is left out, narrows the least direct gap by 0.18 eV, and may move the onsets by as much.", "The remaining notes are on the crystal's structure and ground state.", "Its volume ends 5% smaller than in the measured structure from which it began. The calculation leaves out thermal and zero-point expansion."]}, "run_times": {"this_property": ["HSE06 single point with band energies (56 atoms, 12 k-points, bands at 9 k-points): 56 s on 32 vCPUs (Intel Xeon).", "r²SCAN+rVV10 single point with independent-particle optics (56 atoms, 36 k-points, 281 bands, k·p interpolation between the k-points): 2.3 min on 16 vCPUs (Intel Xeon).", "r²SCAN+rVV10 single point with independent-particle optics (56 atoms, 36 k-points, 1 k-point for the optics, 85 empty bands): 30 s on 16 vCPUs (AMD EPYC).", "Together these used 75 vCPU-minutes."]}}